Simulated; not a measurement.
{"formula": "CrAm2SbO7", "space_group": "Imma", "property": "Mössbauer parameters", "of": {"nucleus": "121Sb"}, "method": {"name": "r²SCAN", "program": "dft", "known_error": "In our tests its isomer shifts missed 16 measured ones by 0.5 mm/s on average, and its quadrupole couplings missed 83 measured ones of various elements, three of them Sb's, by 10% in the median."}, "notes": ["The parameters are for atoms at rest. Velocities are for the γ ray of 37.13 keV. They are calculated without the U, on the structure and in the magnetic order that r²SCAN+U gave. The coupling is eQVzz, for the ground level's tabulated quadrupole moment Q of −543 mb (Stone, IAEA, INDC(NDS)-0833, 2021).", "The hyperfine field rests on the calculated magnetic order, leaves out its orbital and dipolar parts, and isn't given as a value. At Sb in Pd₂MnSb it was 15% too large (Phys. Rev. C 13, OSTI 7362589).", "The isomer shift is against InSb, from the density at the nucleus by a straight line that is fitted to the measured shifts of 16 sites. In our tests that line put InSb itself at +0.47 mm/s, and not at zero. How well it ranks similar crystals hasn't been tested.", "Spin–orbit coupling is left out, which can move the gradients at and beside Am and Sb. In our tests it moved some heavy elements' by next to nothing, and Bi's in Bi₂Se₃ by over half.", "The gradients are those of the magnetic state, whose order, uneven filling of the orbitals or slight distortion can give a site a gradient or an asymmetry that the structure's symmetry forbids.", "The remaining notes are on the crystal's structure and ground state.", "Nearly all the compounds of Am from which the hull is built are copies of like elements' compounds, so a missing competing phase is likelier than usual.", "A partly filled 5f shell has several states in r²SCAN, and a calculation can end in one that is up to 0.1 eV per atom above the lowest, with another gap and another ranking of the magnetic orders. In our tests against measurement, r²SCAN bound trivalent americium too weakly, by about 0.8 eV for each Am atom, and tetravalent by 0.4. So it can make americium divalent where it really isn't.", "The ground state's moments on americium are the spins alone, without the orbital moments that spin–orbit coupling brings. In trivalent americium, the usual kind, the orbital moment cancels the spin, so americium may really have no moment.", "r²SCAN puts the filled 5f levels of americium too high and the empty ones too low, so the real gap may be much wider than r²SCAN's, as it was by 1.5 to 2 eV in our tests of three dioxides.", "The ground state's two gaps alone don't show whether spin–orbit coupling has inverted the bands.", "r²SCAN+U can choose the wrong magnetic order, or give one to a crystal that really has none."], "caution": "The crystal's structure or ground state is in some doubt; see the notes after the results.", "structure": {"cell": {"a": 7.322, "b": 7.381, "c": 10.323}, "sites": [["Cr", "4c", 0.25, 0.25, 0.25], ["Am", "4a", 0, 0, 0], ["Am", "4d", 0.25, 0.25, 0.75], ["Sb", "4b", 0, 0, 0.5], ["O", "4e", 0, 0.25, 0.1636], ["O", "4e", 0, 0.25, 0.5769], ["O", "4e", 0, 0.25, 0.8723], ["O", "16j", 0.1998, 0.0437, 0.3748]], "relaxed_in": "r²SCAN+U (U = 1 eV on Cr)", "starting_structure": "a guess, made by putting other elements into another crystal's structure, with its cell estimated from like compounds, by learned potentials and a fit to DFT's volumes"}, "values": {"sites": {"Sb": {"isomer_shift_mm_per_s": 7.6, "quadrupole_coupling_mm_per_s": -5.19, "Vzz_1e21_V_per_m2": 11.8, "asymmetry": 0.31, "Vzz_axis": "at 84° to its shortest bond (to O)", "contact_hyperfine_field_T": null}}}, "ground_state": {"method": "r²SCAN+U", "program": "dft", "energy_above_hull_meV_per_atom": 0, "magnetic_order": "ferrimagnetic"}, "notes_on_the_results": {"notes": ["At Sb the calculation gives a contact hyperfine field of +3.4 T, counted as positive along the crystal's net spin moment.", "By Löwdin's projections, Sb's valence shell holds 0.98 s and 1.75 p electrons, of which the p orbital along the axis of Vzz holds 0.57 electrons, and the two across it 0.59 each on average. These counts move charge from anions to cations, so they compare only between sites with like neighbours, and to about 0.03 electron. In our tests an imbalance of under 0.2 electron followed the gradient poorly. In a few test crystals an s electron was worth about −19 mm/s of shift, and a p electron +1.", "The remaining notes are on the crystal's structure and ground state.", "The electrons with a U may settle in several states, and this is the lowest that a search found in this cell."]}, "run_times": {"this_property": ["r²SCAN single point (22 atoms, 45 k-points, spin-polarised): 99 s on 4 vCPUs (Intel Xeon).", "r²SCAN single point, 2 runs (22 atoms, 5×5×5 k-mesh, spin-polarised): 38 to 68 s each on 16 vCPUs (Intel Xeon).", "r²SCAN single point with electric field gradients (22 atoms, 5×5×5 k-mesh, spin-polarised): 51 s on 16 vCPUs (Intel Xeon).", "Together these used 48 vCPU-minutes."]}}